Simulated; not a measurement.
{"formula": "AgGaSe2", "space_group": "I-42d", "property": "point defect", "of": {"defect": "Si on Ga's site"}, "method": {"name": "r²SCAN supercell at one k-point, searched from several starting structures in PBEsol, corrected for its size, and set against HSE06's band edges", "program": "VASP 6.6.1, with our DFT code for the band edges and the permittivity, and pydefect 0.10.1 for the correction", "known_error": "Twenty donors' levels were 0.15 eV from measured ones on average, but the seven deeper than 0.1 eV were 0.4 off and the worst 1.4; formation energies were 0.5 eV off for Schottky and Frenkel pairs, nearly all in halides, and a like calculation of neutral oxygen vacancies was 0.8 eV off."}, "notes": ["Charges from +1 to −1 were calculated, in a supercell of 48 atoms whose images lie 11.0 Å apart. There, at one mean-value k-point, away from Γ, VASP relaxed ten defect structures with PBEsol, and then, with r²SCAN, the best at each charge that the defect held. A relaxation stops, often at its first step in the second functional, once it is predicted to gain under 4 meV more in the first or 8 meV in the second, and that gain is counted. One that runs out of steps may have up to 50 meV left. The size correction (after Kumagai and Oba) uses a static permittivity of 10.6.", "A DX centre isn't ruled out, since the search has missed that deep state of charge −1 in other such donors. Only the nearest neighbours are listed, so longer bonds may be left out.", "The remaining notes are on the crystal's structure and ground state.", "r²SCAN puts Cu's and Ag's filled d levels too high, so such a compound's gap is typically 0.6 to 1.1 eV too narrow, and can close."], "structure": {"cell": {"a": 6.016, "c": 10.995}, "sites": [["Ag", "4a", 0, 0, 0], ["Ga", "4b", 0, 0, 0.5], ["Se", "8d", 0.2823, 0.25, 0.125]], "relaxed_in": "r²SCAN", "starting_structure": "a measured one from the Crystallography Open Database"}, "values": {"host_band_gap_eV": 1.4, "stable_charges": [1, 0], "further_charges_may_be_stable": true, "transition_levels": [{"charges": "+1/0", "above_valence_band_eV": 1.39, "below_conduction_band_eV": 0.01, "kind": "shallow donor"}], "formation_energy_with_fermi_level_at_valence_band_top_eV": {"+1": -0.39, "0": 0.99, "-1": 3.13}, "formation_energy_with_fermi_level_in_mid_gap_eV": 0.31, "growth_for_these_energies": {"favours_the_defect": "most", "chemical_potentials_from_elements_at_0_K_eV": {"Si": 0.0, "Ga": -0.61}, "in_equilibrium_with": ["elemental Ag", "solid AgGaSiSe₄ from Alexandria"]}}, "ground_state": {"method": "r²SCAN", "program": "our DFT code", "energy_above_hull_meV_per_atom": 0, "magnetic_order": "none"}, "notes_on_the_results": {"notes": ["Aligned by the mean electrostatic potential, HSE06's valence-band top lies 0.36 eV below r²SCAN's, and its conduction-band bottom 0.23 eV above r²SCAN's, whose gap is 0.81 eV with the supercell's settings. Unless it is said below, a deep level stays put while those edges move, so its depth changes by that edge's shift.", "The level (+1/0) is shallow: no deeper state of its electron was found by a search that began in PBEsol, and a hydrogen-like model with a calculated band mass of 0.12 free-electron masses binds it by roughly 0.014 eV. No negative state was found to be stable in the gap (though the crossing (+1/−1) lies only 0.36 eV inside the conduction band).", "At a charge of +1, it has 4 Se at 2.31 Å, where Ga had 4 Se at 2.42 Å.", "At a charge of −1 it or the atoms near it can rearrange, but the best such structure that was found misses being stable by 0.73 eV where it comes nearest: it has 3 Se at 2.46 Å and 2 Ag at 2.71 to 2.83 Å, where Ga had 4 Se at 2.42 Å, and lies 1.7 Å off the site.", "With the Fermi level less than 0.39 eV above the valence-band top its energy is below zero, so it would form until it had pushed the Fermi level back."]}, "run_times": {"this_property": ["Our DFT code, r²SCAN single point (8 atoms, 75 k-points): 5 s on 4 vCPUs (Intel Xeon 6975P-C).", "Our DFT code, HSE06 single point with band energies (8 atoms, 75 k-points, bands at 2 k-points): 47 s on 16 vCPUs (AMD EPYC).", "Our DFT code, r²SCAN single point with band energies (8 atoms, 5×5×5 k-mesh, bands at 4 k-points): 12 s on 4 vCPUs (AMD EPYC).", "Our DFT code, r²SCAN DFPT Γ-point phonons, permittivity and Born charges with their ground state (8 atoms, 5×5×5 k-mesh, 5×5×5 k-mesh for the density and further k-points of its own for the field's response): 45 s on 16 vCPUs (AMD EPYC).", "pydefect, finite-size charge corrections, 9 runs: 2 to 3 s each on 4 vCPUs, summing to 20 s.", "Its runs, timed or not, include those on the perfect crystal, and any on an element, but not those behind its hull of competing phases."]}}